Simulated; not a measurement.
{"material": "amorphous Hf₀.₉Tb₀.₁O₁.₉₅ on monolayer WSe₂", "family": "amorphous insulators on monolayer channels", "design": {"channel": "WSe2", "host": "Hf", "guest": "Tb", "share": 0.1, "nitrogen": 0}, "what": "one cell of amorphous Hf₀.₉Tb₀.₁O₁.₉₅", "formula": "Hf32Tb4O70", "method": "Quenched from the melt with the learned potential PET-MAD, which also gave the vibrations, and relaxed with its cell in r²SCAN (our DFT code). The gap with vibrations is from one snapshot, so its difference from the gap at rest is noisy. A gap is at Γ. It passes over one filled level for every 20 anions, and up to as many empty ones that are spread over fewer than ten atoms. The optical permittivity is from r²SCAN in VASP.", "check_against_measurements": {"summary": "This method failed its check, against 20 barriers for holes by photoemission on MoS₂ and WS₂ of one or more layers. A change of insulator was 1.31 eV off (root mean square), where 0.5 was allowed and predicting no change gives 1.28. The values were 1.0 eV off, and the worst, one each of TiO₂ and ZnO, 2.5 eV. Three changes of channel on silica were 0.95 eV off, against 0.57. Six conduction edges by internal photoemission were from 0.4 eV too low to 1.4 eV too high. These figures are from before hydrogen was tethered to the anions in the melt. The channel's gap, which the barrier for electrons subtracts, is unchecked, as are the density, the permittivity and the bonds.", "properties": {}}, "known_limit": "Where our DFT code holds a lanthanide's 4f shell in the core, it uses pslibrary's PAW files with an added f projector. That projector was set by agreement with VASP, so a repeat in VASP isn't wholly independent.", "caveats": ["The learned potential treated Tb as Y. DFT has Tb with its 4f shell in the core, so the edges leave out any 4f levels.", "By our own rule, a cell is partly crystallised if its cations' strongest Bragg peak is over half a perfect crystal's. Glassy ones have 0.15 to 0.4 of it, and some lie between.", "The hybrid's gaps of these glasses can miss those of real films by about 2 eV either way. Silica's is 9.9 eV against a measured 8.9 (Afanas'ev and Stesmans, 2000)."], "quench_ps": 13.8, "partly_crystallised": false, "density_g_cm3": 9.052, "optical_permittivity_zz": 4.198, "gap_ev": {"r2scan": 4.373, "hse06": 5.439, "dielectric_dependent_pbe0": 6.087, "dielectric_dependent_pbe0_with_vibrations": 5.77}, "cations": {"Hf": {"anions_around": 6.312, "median_bond_angstrom": 2.107}, "Tb": {"anions_around": 6.75, "median_bond_angstrom": 2.361}}, "largest_force_left_ev_angstrom": 0.032, "structure_from_learned_potential": {"lattice_angstrom": [[11.156, 0.0, 0.0], [0.0, 11.156, 0.0], [0.0, 0.0, 11.156]], "sites_fractional": [["O", 0.1908, 0.1635, 0.3048], ["O", 0.2922, 0.6129, 0.7554], ["O", 0.9303, 0.9398, 0.9911], ["O", 0.699, 0.6736, 0.9663], ["O", 0.2608, 0.1569, 0.5307], ["O", 0.9127, 0.5527, 0.1158], ["Tb", 0.4152, 0.8172, 0.921], ["Tb", 0.3845, 0.7242, 0.5986], ["Hf", 0.4251, 0.4991, 0.811], ["O", 0.761, 0.4106, 0.021], ["Hf", 0.9564, 0.3813, 0.7403], ["O", 0.4572, 0.0118, 0.0008], ["O", 0.0596, 0.2586, 0.8507], ["Hf", 0.2363, 0.2736, 0.8701], ["Hf", 0.2889, 0.0231, 0.679], ["O", 0.0809, 0.3896, 0.4355], ["Hf", 0.5823, 0.0448, 0.8051], ["O", 0.7829, 0.3744, 0.3131], ["O", 0.4602, 0.756, 0.1189], ["O", 0.4596, 0.1079, 0.6738], ["Hf", 0.6377, 0.2559, 0.3458], ["Hf", 0.5237, 0.9843, 0.4716], ["Hf", 0.4701, 0.2839, 0.5965], ["O", 0.5137, 0.9044, 0.3072], ["O", 0.8866, 0.9667, 0.5477], ["O", 0.3725, 0.388, 0.4816], ["Hf", 0.8551, 0.0366, 0.3681], ["O", 0.3063, 0.4231, 0.9524], ["O", 0.1986, 0.8274, 0.3557], ["O", 0.1424, 0.9557, 0.5908], ["Hf", 0.0813, 0.2102, 0.169], ["O", 0.2616, 0.6312, 0.2296], ["O", 0.5519, 0.853, 0.5938], ["O", 0.004, 0.7597, 0.5055], ["Tb", 0.6847, 0.5179, 0.6068], ["O", 0.5692, 0.3699, 0.7304], ["Hf", 0.4059, 0.3629, 0.11], ["O", 0.1421, 0.6421, 0.9917], ["O", 0.9091, 0.2215, 0.0732], ["Hf", 0.6725, 0.3405, 0.8757], ["O", 0.3422, 0.3324, 0.7337], ["O", 0.9709, 0.0314, 0.7637], ["O", 0.9705, 0.2442, 0.6047], ["Hf", 0.7299, 0.8432, 0.5894], ["Hf", 0.0586, 0.5744, 0.5238], ["Hf", 0.2295, 0.2965, 0.4202], ["Hf", 0.2907, 0.0411, 0.0598], ["O", 0.2908, 0.38, 0.2625], ["O", 0.1153, 0.8075, 0.8117], ["O", 0.4633, 0.6344, 0.9222], ["Hf", 0.8459, 0.569, 0.9458], ["O", 0.7344, 0.6844, 0.5285], ["Hf", 0.5615, 0.6101, 0.0779], ["Hf", 0.3514, 0.5387, 0.3553], ["O", 0.7841, 0.4756, 0.7876], ["O", 0.6907, 0.8964, 0.0975], ["O", 0.1051, 0.4622, 0.679], ["O", 0.6866, 0.0478, 0.663], ["O", 0.0609, 0.3887, 0.1596], ["O", 0.236, 0.5943, 0.492], ["O", 0.0295, 0.6068, 0.335], ["O", 0.0314, 0.986, 0.3543], ["Hf", 0.9119, 0.321, 0.449], ["Hf", 0.0718, 0.8237, 0.9897], ["O", 0.3538, 0.9374, 0.4978], ["O", 0.5831, 0.192, 0.9144], ["O", 0.7193, 0.1125, 0.2608], ["O", 0.2687, 0.0982, 0.8445], ["O", 0.8275, 0.8355, 0.7427], ["O", 0.0519, 0.7611, 0.1582], ["Hf", 0.7725, 0.8505, 0.9284], ["Tb", 0.6258, 0.0843, 0.0854], ["O", 0.8878, 0.4623, 0.5616], ["O", 0.0996, 0.0815, 0.044], ["O", 0.6985, 0.9356, 0.4276], ["O", 0.9983, 0.4876, 0.883], ["O", 0.277, 0.2279, 0.0614], ["O", 0.8251, 0.2381, 0.8026], ["Hf", 0.8547, 0.1135, 0.6546], ["O", 0.3568, 0.8732, 0.7393], ["O", 0.4721, 0.5048, 0.2017], ["Hf", 0.0183, 0.7963, 0.3315], ["O", 0.8528, 0.8653, 0.2869], ["Hf", 0.677, 0.8244, 0.2577], ["O", 0.5362, 0.4293, 0.9745], ["O", 0.6116, 0.3656, 0.4962], ["O", 0.7889, 0.1813, 0.4756], ["O", 0.0089, 0.6615, 0.685], ["O", 0.9197, 0.7278, 0.9323], ["Hf", 0.939, 0.1102, 0.9268], ["Hf", 0.0976, 0.5809, 0.1603], ["Hf", 0.1235, 0.6083, 0.8108], ["Hf", 0.8725, 0.3814, 0.1566], ["O", 0.5359, 0.2547, 0.1885], ["Hf", 0.0071, 0.8514, 0.6691], ["O", 0.5063, 0.5856, 0.6661], ["O", 0.9549, 0.2049, 0.3043], ["O", 0.5156, 0.1643, 0.4467], ["O", 0.7506, 0.0423, 0.9157], ["O", 0.4315, 0.6945, 0.3926], ["O", 0.2461, 0.8762, 0.0116], ["Hf", 0.3587, 0.8036, 0.2613], ["O", 0.5987, 0.8758, 0.8522], ["Hf", 0.2042, 0.0043, 0.407], ["O", 0.3054, 0.9837, 0.2301], ["O", 0.6703, 0.659, 0.2148]]}, "structure_after_r2scan": {"lattice_angstrom": [[11.321, -0.123, 0.073], [-0.123, 11.145, 0.15], [0.073, 0.15, 10.861]], "sites_fractional": [["O", 0.1863, 0.1706, 0.3189], ["O", 0.2979, 0.627, 0.7675], ["O", 0.9224, 0.9322, 0.9961], ["O", 0.7076, 0.6643, 0.9719], ["O", 0.2862, 0.1801, 0.5453], ["O", 0.9173, 0.5385, 0.1245], ["Tb", 0.4057, 0.7972, 0.91], ["Tb", 0.3801, 0.732, 0.5913], ["Hf", 0.4274, 0.4999, 0.8046], ["O", 0.7675, 0.3939, 0.0276], ["Hf", 0.9535, 0.3807, 0.7459], ["O", 0.4533, 0.9973, 0.9769], ["O", 0.0553, 0.2556, 0.8545], ["Hf", 0.2285, 0.2823, 0.8681], ["Hf", 0.2913, 0.033, 0.6772], ["O", 0.0837, 0.3967, 0.4416], ["Hf", 0.5787, 0.0373, 0.8159], ["O", 0.7875, 0.3774, 0.3167], ["O", 0.4632, 0.7472, 0.1091], ["O", 0.4616, 0.1151, 0.6915], ["Hf", 0.6399, 0.2627, 0.3455], ["Hf", 0.5186, 0.9847, 0.4502], ["Hf", 0.4651, 0.2841, 0.5959], ["O", 0.5197, 0.9193, 0.2774], ["O", 0.8829, 0.9663, 0.5439], ["O", 0.3791, 0.3981, 0.4741], ["Hf", 0.8541, 0.0408, 0.3617], ["O", 0.3081, 0.424, 0.9544], ["O", 0.1938, 0.837, 0.3356], ["O", 0.1408, 0.9744, 0.5853], ["Hf", 0.0896, 0.1977, 0.1641], ["O", 0.2599, 0.6371, 0.2246], ["O", 0.5428, 0.857, 0.5805], ["O", 0.0235, 0.7678, 0.5067], ["Tb", 0.6854, 0.522, 0.6031], ["O", 0.5658, 0.3743, 0.7349], ["Hf", 0.4023, 0.3593, 0.1165], ["O", 0.1451, 0.6428, 0.9949], ["O", 0.9232, 0.2051, 0.0756], ["Hf", 0.6676, 0.3374, 0.8843], ["O", 0.3395, 0.3399, 0.7319], ["O", 0.966, 0.0293, 0.7611], ["O", 0.9698, 0.2475, 0.6089], ["Hf", 0.7193, 0.853, 0.5951], ["Hf", 0.0636, 0.5787, 0.527], ["Hf", 0.2307, 0.3077, 0.4257], ["Hf", 0.289, 0.0374, 0.0392], ["O", 0.2819, 0.3908, 0.261], ["O", 0.1185, 0.8176, 0.8127], ["O", 0.4868, 0.6275, 0.9103], ["Hf", 0.8514, 0.5628, 0.9539], ["O", 0.7276, 0.699, 0.5185], ["Hf", 0.5652, 0.6053, 0.0799], ["Hf", 0.3557, 0.5508, 0.3518], ["O", 0.7855, 0.4723, 0.7921], ["O", 0.6916, 0.8806, 0.105], ["O", 0.1095, 0.4635, 0.6879], ["O", 0.6862, 0.0407, 0.6678], ["O", 0.0688, 0.3783, 0.1509], ["O", 0.2394, 0.602, 0.4943], ["O", 0.0293, 0.6079, 0.3405], ["O", 0.0276, 0.9918, 0.336], ["Hf", 0.9156, 0.3272, 0.4515], ["Hf", 0.0702, 0.8303, 0.9936], ["O", 0.3494, 0.9486, 0.4897], ["O", 0.5874, 0.1844, 0.9289], ["O", 0.7242, 0.125, 0.2542], ["O", 0.261, 0.1057, 0.846], ["O", 0.8284, 0.8301, 0.7418], ["O", 0.0414, 0.7504, 0.1562], ["Hf", 0.7707, 0.8403, 0.9309], ["Tb", 0.6091, 0.0619, 0.1031], ["O", 0.891, 0.4673, 0.5657], ["O", 0.1027, 0.0542, 0.0446], ["O", 0.6945, 0.9445, 0.4245], ["O", 0.0, 0.4843, 0.8898], ["O", 0.2663, 0.2238, 0.0642], ["O", 0.8222, 0.233, 0.8051], ["Hf", 0.8492, 0.114, 0.6525], ["O", 0.355, 0.8809, 0.7334], ["O", 0.471, 0.501, 0.2068], ["Hf", 0.0122, 0.7983, 0.3268], ["O", 0.8485, 0.8623, 0.2926], ["Hf", 0.6768, 0.8101, 0.2722], ["O", 0.5378, 0.4232, 0.9854], ["O", 0.6125, 0.3683, 0.4967], ["O", 0.7924, 0.1826, 0.4766], ["O", 0.0091, 0.6631, 0.691], ["O", 0.926, 0.7233, 0.9345], ["Hf", 0.9274, 0.1016, 0.9267], ["Hf", 0.0986, 0.5722, 0.1638], ["Hf", 0.1247, 0.61, 0.8156], ["Hf", 0.8824, 0.3621, 0.1603], ["O", 0.5253, 0.2501, 0.1978], ["Hf", 0.0045, 0.8549, 0.6701], ["O", 0.5007, 0.5867, 0.6497], ["O", 0.9564, 0.2164, 0.3029], ["O", 0.5239, 0.1633, 0.4528], ["O", 0.7443, 0.0321, 0.9214], ["O", 0.4284, 0.714, 0.3767], ["O", 0.2531, 0.8586, 0.0393], ["Hf", 0.3502, 0.8146, 0.2335], ["O", 0.6008, 0.8611, 0.845], ["Hf", 0.1989, 0.0032, 0.4008], ["O", 0.3142, 0.0027, 0.2197], ["O", 0.6682, 0.6473, 0.2242]]}, "run_times": ["r²SCAN and HSE06 on the channel in our DFT code, 2 runs (3 to 12 atoms): 24 to 45 s each on 16 vCPUs (AMD EPYC, Intel Xeon).", "melt, quench and vibrations of the glass with PET-MAD, 6 runs (106 atoms): 984 to 2,112 s each on 4 vCPUs (AMD EPYC, Intel Xeon).", "r²SCAN relaxation of the glass in our DFT code, 6 runs (106 atoms): 110 to 734 s each on 16 vCPUs (AMD EPYC).", "levels of the glass in our DFT code, once with HSE06 and twice with dielectric-dependent PBE0, 6 runs (106 atoms): 487 to 1,004 s each on 16 vCPUs (AMD EPYC, Intel Xeon).", "melt and quench of the film with PET-MAD, 16 runs (130 atoms): 1,144 to 5,688 s each on 4 vCPUs (AMD EPYC, Intel Xeon).", "relaxation of the sheet on the film with PET-MAD and D3, 16 runs (166 atoms): 250 to 602 s each on 4 vCPUs (AMD EPYC, Intel Xeon).", "r²SCAN+rVV10 relaxation of the stack in our DFT code, 16 runs (166 atoms): 117 to 175 s each on 16 vCPUs (AMD EPYC, Intel Xeon)."]}